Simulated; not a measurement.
{"formula": "Ba3Fe2TeO9", "space_group": "P6_3mc", "property": "magnetic ground state among collinear orders", "method": {"name": "r²SCAN+U (U = 2.5 eV on Fe)", "program": "dft", "known_error": "On oxides and halides with a U in our tests, it told rightly whether a magnet has a net moment or is an antiferromagnet in 158 of 184, missed measured ordered moments by 0.3 μB on average, and gave an order to 10 of 11 that really have none. Its competing phases and elements may have used one too. Put on one zero, their energies agreed within 0.13 meV per atom in nine of ten, but about one magnetic run in fifty ended in another state."}, "notes": ["The moments are spins alone, and a site's is that within a sphere whose radius is about 0.4 of its atom's shortest bond.", "A label such as Fe1 counts that element's sites, in the structure's order.", "The values with spin–orbit coupling rest on a further run, with no atom moved and the spins started along c. All the others leave it out.", "In our tests on oxides, the gap in r²SCAN with a U missed measured ones by 0.5 eV on average, and was about as often too wide as too narrow."], "caution": "Some of these results are doubtful; see the notes after them.", "values": {"magnetic_order": "antiferromagnetic", "kind_of_order_is_decided_in_this_method": true, "net_moment_μB_per_formula_unit": 0.0, "site_moments_μB": {"Fe1": [3.85, -3.85], "Fe2": [3.79, -3.79], "O2": [0.04, -0.04], "O3": [0.06, -0.06]}, "with_spin_orbit": {"sizes_of_spin_moments_μB": {"Fe": 3.82}}, "without_it_on_the_same_k_points": {"sizes_of_spin_moments_μB": {"Fe": 3.82}}, "list_of_orders": [{"order": "the ground state's order (spins opposed in all of the Fe1–Fe2 pairs at 3.87 Å, none at 6.18 Å and all of the Fe1–Fe1 pairs at 7.14 Å)", "energy_meV_per_magnetic_atom": -229}, {"order": "spins opposed in all of the Fe1–Fe2 pairs at 3.87 Å, all at 6.18 Å and none of the Fe1–Fe1 pairs at 7.14 Å", "energy_meV_per_magnetic_atom": -229}, {"order": "spins opposed in 2/3 of the Fe1–Fe2 pairs at 3.87 Å, 1/3 at 6.18 Å and all of the Fe1–Fe1 pairs at 7.14 Å", "energy_meV_per_magnetic_atom": -161}, {"order": "parallel spins", "energy_meV_per_magnetic_atom": 0}]}, "structure": {"cell": {"a": 5.783, "c": 14.256}, "sites": [["Ba", "2a", 0, 0, 0], ["Ba", "2b", "1/3", "2/3", 0.1522], ["Ba", "2b", "1/3", "2/3", 0.8367], ["Fe", "2a", 0, 0, 0.2383], ["Fe", "2b", "1/3", "2/3", 0.6057], ["Te", "2b", "1/3", "2/3", 0.4072], ["O", "6c", 0.1647, 0.8353, 0.668], ["O", "6c", 0.173, 0.827, 0.3327], ["O", "6c", 0.4844, 0.5156, 0.4927]], "relaxed_in": "r²SCAN+U (U = 2.5 eV on Fe)", "starting_structure": "a calculated one from the Materials Project"}, "ground_state": {"method": "r²SCAN+U", "program": "dft", "energy_above_hull_meV_per_atom": 0}, "notes_on_the_results": {"notes": ["By their coarse meshes of k-points, the list's energies can be several meV off.", "Spins are opposed in all of the Fe1–Fe2 pairs at 3.84 Å. The spins form (001) layers 1.9 to 5.2 Å apart, two up and two down. The pairs that O bridges at over 140° are Fe–O–Fe at 3.84 Å (176°), all opposed.", "This is the lowest state found from 11 collinear starts. The list's distances and energies, per Fe, are from rougher runs with fewer k-points, on the structure relaxed from parallel spins. With the two compared states relaxed and with the full k-points, this state lies 235 meV per Fe below parallel spins. The list leaves out further states, from −161 up."]}}